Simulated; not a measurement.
{"material": "amorphous Al₀.₈Si₀.₂O₀.₃₆N₀.₈₃ on 4H-SiC", "family": "amorphous insulators on GaN and silicon carbide", "design": {"channel": "4H-SiC", "host": "Al", "guest": "Si", "share": 0.2, "nitrogen": 0.7}, "what": "one periodic stack of amorphous Al₀.₈Si₀.₂O₀.₃₆N₀.₈₃ and 4H-SiC(0001), with two interfaces", "formula": "Al48C120H24N56O24Si132", "method": "Quenched from the melt with the learned potential PET-MAD, and partly relaxed in r²SCAN with the channel's inner planes held. The barriers use this stack's line-up, HSE06 edges for the channel, and dielectric-dependent PBE0 edges for the vibrating glass. The channel is two mirrored halves, whose backs are capped with hydrogen and face each other across a gap.", "check_against_measurements": {"summary": "Barriers for holes were compared with 18 photoemission values from three groups, mostly of simple oxides on GaN. A change of insulator within one group's values was 0.63 eV off, against 1.03 eV for predicting no change, but among the metal oxides alone it was hardly better than predicting no change. Barriers for electrons failed the same check (1.6 eV off, no better than no change), and oxynitrides, the interface's own dipole and the other properties are unchecked.", "properties": {"barrier for holes": {"bar": "missed, with an error in a change of 0.63 eV, where 0.5 was allowed and predicting no change gives 1.03", "least_change_taken_as_resolved": "0.65 eV"}}, "failed": {"barrier for electrons": "an error in a change of 1.63 eV, against a bar of 0.50 and 1.60 for predicting no change"}}, "known_limit": "Against 12 measured cases on GaN and SiC, ten of this method's conduction edges were within about 0.8 eV, as often high as low. MgO's was about 3 eV too low, and that of an oxide of Al and Ti 1.5 eV too high. So a change in the barrier for electrons between insulators was no better than predicting none.", "caveats": ["By our own rule, a cell is partly crystallised if its cations' strongest Bragg peak is over half a perfect crystal's. Glassy ones have 0.15 to 0.4 of it, and some lie between.", "The hybrid's gaps of these glasses can miss those of real films by about 2 eV either way. Silica's is 9.9 eV against a measured 8.9 (Afanas'ev and Stesmans, 2000), and MgO's barriers on GaN are 2.3 eV for holes and 0.1 for electrons, against a measured 1.2 and 2.8 (Supardan and colleagues, 2019)."], "quench_ps": 13.8, "partly_crystallised": false, "strongest_bragg_peak_of_the_cations": 0.479, "barriers_ev": {"electrons": 0.493, "holes": 0.931}, "r2scan_gap_at_one_k_point_ev": 2.46, "largest_force_left_ev_angstrom": 0.099, "structure_from_learned_potential": {"lattice_angstrom": [[9.228, 5.328, 0.0], [-9.228, 5.328, 0.0], [0.0, 0.0, 45.136]], "sites_fractional": [["Si", 0.9999, 0.5097, 0.6079], ["Si", 0.1671, 0.841, 0.609], ["Si", 0.0066, 0.0052, 0.6087], ["Si", 0.1677, 0.3385, 0.6078], ["Si", 0.3315, 0.6702, 0.6087], ["Si", 0.3383, 0.1739, 0.6064], ["Si", 0.4993, 0.5042, 0.6071], ["Si", 0.6654, 0.8352, 0.6081], ["Si", 0.5029, 0.0027, 0.6069], ["Si", 0.6732, 0.335, 0.6056], ["Si", 0.827, 0.6643, 0.6066], ["Si", 0.8353, 0.1693, 0.6072], ["C", 0.1679, 0.6738, 0.594], ["C", 0.3357, 0.0051, 0.5938], ["C", 0.1697, 0.1711, 0.5936], ["C", 0.3329, 0.5035, 0.5935], ["C", 0.4988, 0.8347, 0.5934], ["C", 0.5049, 0.3389, 0.5937], ["C", 0.6636, 0.6696, 0.593], ["C", 0.8369, 0.0021, 0.5946], ["C", 0.6688, 0.1668, 0.5923], ["C", 0.8329, 0.5022, 0.5918], ["C", 0.9984, 0.8355, 0.5945], ["C", 0.9999, 0.3381, 0.594], ["Si", 0.1671, 0.6681, 0.552], ["Si", 0.3335, 0.0002, 0.5516], ["Si", 0.1669, 0.1673, 0.5515], ["Si", 0.333, 0.5009, 0.5516], ["Si", 0.4993, 0.8331, 0.5516], ["Si", 0.5009, 0.3345, 0.5513], ["Si", 0.6657, 0.6673, 0.5514], ["Si", 0.8341, 0.0002, 0.552], ["Si", 0.6673, 0.1663, 0.5509], ["Si", 0.8334, 0.5002, 0.5509], ["Si", 0.9998, 0.8338, 0.552], ["Si", 0.9998, 0.3342, 0.5519], ["C", 0.1667, 0.5, 0.5375], ["C", 0.3333, 0.8333, 0.5375], ["C", 0.1667, 1.0, 0.5375], ["C", 0.3333, 0.3333, 0.5375], ["C", 0.5, 0.6667, 0.5375], ["C", 0.5, 0.1667, 0.5375], ["C", 0.6667, 0.5, 0.5375], ["C", 0.8333, 0.8333, 0.5375], ["C", 0.6667, 1.0, 0.5375], ["C", 0.8333, 0.3333, 0.5375], ["C", 0.0, 0.6667, 0.5375], ["C", 0.0, 0.1667, 0.5375], ["Si", 0.1667, 0.5, 0.4956], ["Si", 0.3333, 0.8333, 0.4956], ["Si", 0.1667, 1.0, 0.4956], ["Si", 0.3333, 0.3333, 0.4956], ["Si", 0.5, 0.6667, 0.4956], ["Si", 0.5, 0.1667, 0.4956], ["Si", 0.6667, 0.5, 0.4956], ["Si", 0.8333, 0.8333, 0.4956], ["Si", 0.6667, 1.0, 0.4956], ["Si", 0.8333, 0.3333, 0.4956], ["Si", 0.0, 0.6667, 0.4956], ["Si", 0.0, 0.1667, 0.4956], ["C", 0.1667, 0.6667, 0.4816], ["C", 0.3333, 0.0, 0.4816], ["C", 0.1667, 0.1667, 0.4816], ["C", 0.3333, 0.5, 0.4816], ["C", 0.5, 0.8333, 0.4816], ["C", 0.5, 0.3333, 0.4816], ["C", 0.6667, 0.6667, 0.4816], ["C", 0.8333, 0.0, 0.4816], ["C", 0.6667, 0.1667, 0.4816], ["C", 0.8333, 0.5, 0.4816], ["C", 0.0, 0.8333, 0.4816], ["C", 0.0, 0.3333, 0.4816], ["Si", 0.1667, 0.6667, 0.4398], ["Si", 0.3333, 0.0, 0.4398], ["Si", 0.1667, 0.1667, 0.4398], ["Si", 0.3333, 0.5, 0.4398], ["Si", 0.5, 0.8333, 0.4398], ["Si", 0.5, 0.3333, 0.4398], ["Si", 0.6667, 0.6667, 0.4398], ["Si", 0.8333, 0.0, 0.4398], ["Si", 0.6667, 0.1667, 0.4398], ["Si", 0.8333, 0.5, 0.4398], ["Si", 0.0, 0.8333, 0.4398], ["Si", 0.0, 0.3333, 0.4398], ["C", 1.0, 0.5, 0.426], ["C", 0.1667, 0.8333, 0.426], ["C", 0.0, 0.0, 0.426], ["C", 0.1667, 0.3333, 0.426], ["C", 0.3333, 0.6667, 0.426], ["C", 0.3333, 0.1667, 0.426], ["C", 0.5, 0.5, 0.426], ["C", 0.6667, 0.8333, 0.426], ["C", 0.5, 1.0, 0.426], ["C", 0.6667, 0.3333, 0.426], ["C", 0.8333, 0.6667, 0.426], ["C", 0.8333, 0.1667, 0.426], ["Si", 1.0, 0.5, 0.384], ["Si", 0.1667, 0.8333, 0.384], ["Si", 0.0, 0.0, 0.384], ["Si", 0.1667, 0.3333, 0.384], ["Si", 0.3333, 0.6667, 0.384], ["Si", 0.3333, 0.1667, 0.384], ["Si", 0.5, 0.5, 0.384], ["Si", 0.6667, 0.8333, 0.384], ["Si", 0.5, 1.0, 0.384], ["Si", 0.6667, 0.3333, 0.384], ["Si", 0.8333, 0.6667, 0.384], ["Si", 0.8333, 0.1667, 0.384], ["C", 0.1667, 0.6667, 0.37], ["C", 0.3333, 0.0, 0.37], ["C", 0.1667, 0.1667, 0.37], ["C", 0.3333, 0.5, 0.37], ["C", 0.5, 0.8333, 0.37], ["C", 0.5, 0.3333, 0.37], ["C", 0.6667, 0.6667, 0.37], ["C", 0.8333, 0.0, 0.37], ["C", 0.6667, 0.1667, 0.37], ["C", 0.8333, 0.5, 0.37], ["C", 0.0, 0.8333, 0.37], ["C", 0.0, 0.3333, 0.37], ["H", 0.1667, 0.6667, 0.3463], ["H", 0.3333, 0.0, 0.3463], ["H", 0.1667, 0.1667, 0.3463], ["H", 0.3333, 0.5, 0.3463], ["H", 0.5, 0.8333, 0.3463], ["H", 0.5, 0.3333, 0.3463], ["H", 0.6667, 0.6667, 0.3463], ["H", 0.8333, 0.0, 0.3463], ["H", 0.6667, 0.1667, 0.3463], ["H", 0.8333, 0.5, 0.3463], ["H", 0.0, 0.8333, 0.3463], ["H", 0.0, 0.3333, 0.3463], ["Si", 0.002, 0.5064, 0.9992], ["Si", 0.1694, 0.8363, 0.0007], ["Si", 0.0042, 0.0043, 0.0], ["Si", 0.1681, 0.3348, 0.9999], ["Si", 0.3318, 0.6676, 0.0005], ["Si", 0.3367, 0.1737, 0.0003], ["Si", 0.5, 0.5048, 0.0003], ["Si", 0.6673, 0.835, 0.9998], ["Si", 0.5057, 0.0029, 0.0007], ["Si", 0.6734, 0.3413, 0.999], ["Si", 0.8325, 0.6683, 0.9997], ["Si", 0.8386, 0.171, 0.9978], ["C", 0.1676, 0.6701, 0.0144], ["C", 0.337, 0.0044, 0.0134], ["C", 0.1696, 0.1705, 0.0147], ["C", 0.3341, 0.5027, 0.0145], ["C", 0.4999, 0.835, 0.0142], ["C", 0.5042, 0.3383, 0.0136], ["C", 0.6679, 0.6686, 0.014], ["C", 0.8355, 0.004, 0.0134], ["C", 0.6714, 0.1715, 0.0127], ["C", 0.8366, 0.5042, 0.0141], ["C", 0.0006, 0.834, 0.0138], ["C", 0.0018, 0.3381, 0.0126], ["Si", 0.1665, 0.6669, 0.056], ["Si", 0.3338, 0.0007, 0.0557], ["Si", 0.1671, 0.1675, 0.056], ["Si", 0.3335, 0.5003, 0.0559], ["Si", 0.4999, 0.8335, 0.0559], ["Si", 0.5008, 0.3343, 0.0556], ["Si", 0.667, 0.6669, 0.0558], ["Si", 0.8337, 0.0011, 0.0553], ["Si", 0.668, 0.1677, 0.0552], ["Si", 0.8339, 0.5007, 0.0557], ["Si", 0.9998, 0.833, 0.0557], ["Si", 0.0, 0.3339, 0.0551], ["C", 0.1667, 0.5, 0.0696], ["C", 0.3333, 0.8333, 0.0696], ["C", 0.1667, 1.0, 0.0696], ["C", 0.3333, 0.3333, 0.0696], ["C", 0.5, 0.6667, 0.0696], ["C", 0.5, 0.1667, 0.0696], ["C", 0.6667, 0.5, 0.0696], ["C", 0.8333, 0.8333, 0.0696], ["C", 0.6667, 1.0, 0.0696], ["C", 0.8333, 0.3333, 0.0696], ["C", 0.0, 0.6667, 0.0696], ["C", 0.0, 0.1667, 0.0696], ["Si", 0.1667, 0.5, 0.1116], ["Si", 0.3333, 0.8333, 0.1116], ["Si", 0.1667, 1.0, 0.1116], ["Si", 0.3333, 0.3333, 0.1116], ["Si", 0.5, 0.6667, 0.1116], ["Si", 0.5, 0.1667, 0.1116], ["Si", 0.6667, 0.5, 0.1116], ["Si", 0.8333, 0.8333, 0.1116], ["Si", 0.6667, 1.0, 0.1116], ["Si", 0.8333, 0.3333, 0.1116], ["Si", 0.0, 0.6667, 0.1116], ["Si", 0.0, 0.1667, 0.1116], ["C", 0.1667, 0.6667, 0.1255], ["C", 0.3333, 0.0, 0.1255], ["C", 0.1667, 0.1667, 0.1255], ["C", 0.3333, 0.5, 0.1255], ["C", 0.5, 0.8333, 0.1255], ["C", 0.5, 0.3333, 0.1255], ["C", 0.6667, 0.6667, 0.1255], ["C", 0.8333, 0.0, 0.1255], ["C", 0.6667, 0.1667, 0.1255], ["C", 0.8333, 0.5, 0.1255], ["C", 0.0, 0.8333, 0.1255], ["C", 0.0, 0.3333, 0.1255], ["Si", 0.1667, 0.6667, 0.1674], ["Si", 0.3333, 0.0, 0.1674], ["Si", 0.1667, 0.1667, 0.1674], ["Si", 0.3333, 0.5, 0.1674], ["Si", 0.5, 0.8333, 0.1674], ["Si", 0.5, 0.3333, 0.1674], ["Si", 0.6667, 0.6667, 0.1674], ["Si", 0.8333, 0.0, 0.1674], ["Si", 0.6667, 0.1667, 0.1674], ["Si", 0.8333, 0.5, 0.1674], ["Si", 0.0, 0.8333, 0.1674], ["Si", 0.0, 0.3333, 0.1674], ["C", 1.0, 0.5, 0.1812], ["C", 0.1667, 0.8333, 0.1812], ["C", 0.0, 0.0, 0.1812], ["C", 0.1667, 0.3333, 0.1812], ["C", 0.3333, 0.6667, 0.1812], ["C", 0.3333, 0.1667, 0.1812], ["C", 0.5, 0.5, 0.1812], ["C", 0.6667, 0.8333, 0.1812], ["C", 0.5, 1.0, 0.1812], ["C", 0.6667, 0.3333, 0.1812], ["C", 0.8333, 0.6667, 0.1812], ["C", 0.8333, 0.1667, 0.1812], ["Si", 1.0, 0.5, 0.2231], ["Si", 0.1667, 0.8333, 0.2231], ["Si", 0.0, 0.0, 0.2231], ["Si", 0.1667, 0.3333, 0.2231], ["Si", 0.3333, 0.6667, 0.2231], ["Si", 0.3333, 0.1667, 0.2231], ["Si", 0.5, 0.5, 0.2231], ["Si", 0.6667, 0.8333, 0.2231], ["Si", 0.5, 1.0, 0.2231], ["Si", 0.6667, 0.3333, 0.2231], ["Si", 0.8333, 0.6667, 0.2231], ["Si", 0.8333, 0.1667, 0.2231], ["C", 0.1667, 0.6667, 0.2371], ["C", 0.3333, 0.0, 0.2371], ["C", 0.1667, 0.1667, 0.2371], ["C", 0.3333, 0.5, 0.2371], ["C", 0.5, 0.8333, 0.2371], ["C", 0.5, 0.3333, 0.2371], ["C", 0.6667, 0.6667, 0.2371], ["C", 0.8333, 0.0, 0.2371], ["C", 0.6667, 0.1667, 0.2371], ["C", 0.8333, 0.5, 0.2371], ["C", 0.0, 0.8333, 0.2371], ["C", 0.0, 0.3333, 0.2371], ["H", 0.1667, 0.6667, 0.2608], ["H", 0.3333, 0.0, 0.2608], ["H", 0.1667, 0.1667, 0.2608], ["H", 0.3333, 0.5, 0.2608], ["H", 0.5, 0.8333, 0.2608], ["H", 0.5, 0.3333, 0.2608], ["H", 0.6667, 0.6667, 0.2608], ["H", 0.8333, 0.0, 0.2608], ["H", 0.6667, 0.1667, 0.2608], ["H", 0.8333, 0.5, 0.2608], ["H", 0.0, 0.8333, 0.2608], ["H", 0.0, 0.3333, 0.2608], ["N", 0.632, 0.6573, 0.9025], ["Al", 0.2083, 0.7586, 0.7319], ["Si", 0.4982, 0.6747, 0.7851], ["Si", 0.6652, 0.9965, 0.6586], ["N", 0.2825, 0.1165, 0.7616], ["N", 0.517, 0.0112, 0.6461], ["Al", 0.6459, 0.6375, 0.7318], ["Al", 0.3562, 0.068, 0.7287], ["N", 0.8604, 0.4096, 0.8425], ["N", 0.4877, 0.5056, 0.9608], ["N", 0.2152, 0.0565, 0.8409], ["N", 0.4815, 0.6185, 0.7497], ["N", 0.0826, 0.8163, 0.7478], ["O", 0.4927, 0.5083, 0.6442], ["N", 0.051, 0.7472, 0.8519], ["Si", 0.8387, 0.5126, 0.9455], ["Al", 0.5124, 0.1929, 0.6642], ["N", 0.315, 0.5905, 0.8564], ["N", 0.6852, 0.3698, 0.961], ["Al", 0.3534, 0.0149, 0.9477], ["N", 0.171, 0.8596, 0.6471], ["Al", 0.0669, 0.0761, 0.8263], ["Al", 0.7295, 0.1525, 0.7795], ["N", 0.7917, 0.3132, 0.7027], ["Al", 0.513, 0.3495, 0.9467], ["N", 0.3492, 0.5202, 0.6912], ["O", 0.4035, 0.5104, 0.806], ["N", 0.7965, 0.0191, 0.9131], ["O", 0.8383, 0.1704, 0.9613], ["N", 0.8517, 0.5248, 0.9061], ["O", 0.0649, 0.4279, 0.6872], ["N", 0.6674, 0.7319, 0.8019], ["N", 0.3468, 0.8906, 0.8525], ["O", 0.6925, 0.1962, 0.8925], ["N", 0.8481, 0.1424, 0.8073], ["Al", 0.7762, 0.9841, 0.8304], ["O", 0.6366, 0.6642, 0.6927], ["Al", 0.7938, 0.9754, 0.7216], ["Al", 0.2013, 0.0387, 0.671], ["Si", 0.7692, 0.4758, 0.7745], ["N", 0.3296, 0.6666, 0.6478], ["Al", 0.0635, 0.2228, 0.874], ["Si", 0.2116, 0.4951, 0.6664], ["Al", 0.4211, 0.7771, 0.8391], ["N", 0.3007, 0.6403, 0.9625], ["Al", 0.6681, 0.0122, 0.8863], ["N", 0.8204, 0.8234, 0.7386], ["O", 0.1215, 0.4512, 0.8066], ["Al", 0.5707, 0.0386, 0.725], ["Al", 0.9005, 0.6097, 0.8326], ["N", 0.3756, 0.0438, 0.6891], ["Si", 0.1999, 0.8933, 0.8378], ["N", 0.9485, 0.1285, 0.703], ["N", 0.6537, 0.8244, 0.963], ["O", 0.7163, 0.048, 0.7476], ["Al", 0.0032, 0.1686, 0.6629], ["N", 0.8655, 0.3755, 0.7761], ["Si", 0.6654, 0.3552, 0.7173], ["Al", 0.6528, 0.679, 0.9425], ["Al", 0.9276, 0.9673, 0.8962], ["Al", 0.187, 0.5286, 0.8915], ["N", 0.1784, 0.8347, 0.9608], ["N", 0.0872, 0.1485, 0.909], ["N", 0.6098, 0.3912, 0.7974], ["Al", 0.5198, 0.1929, 0.8929], ["O", 0.0353, 0.0333, 0.6459], ["Si", 0.9686, 0.8142, 0.7204], ["Al", 0.3471, 0.8747, 0.8944], ["Al", 0.0175, 0.7061, 0.8914], ["O", 0.643, 0.9692, 0.6957], ["Al", 0.3021, 0.522, 0.7309], ["Al", 0.6403, 0.9558, 0.9409], ["Al", 0.4836, 0.2138, 0.7764], ["O", 0.193, 0.5998, 0.7472], ["N", 0.927, 0.0276, 0.8568], ["N", 0.0261, 0.0076, 0.9632], ["Al", 0.0747, 0.4419, 0.7672], ["N", 0.1787, 0.6935, 0.9082], ["Al", 0.1739, 0.1674, 0.9447], ["Si", 0.3194, 0.4949, 0.9481], ["Al", 0.3463, 0.2421, 0.8494], ["Al", 0.5146, 0.0544, 0.8364], ["Al", 0.9592, 0.3029, 0.7144], ["Al", 0.3327, 0.8708, 0.6669], ["Al", 0.5064, 0.6676, 0.666], ["O", 0.9824, 0.8372, 0.9088], ["N", 0.5132, 0.2146, 0.8527], ["O", 0.5069, 0.001, 0.9634], ["N", 0.0093, 0.3484, 0.8934], ["Al", 0.7362, 0.5878, 0.6767], ["N", 0.5758, 0.3792, 0.6872], ["Si", 0.1459, 0.9504, 0.775], ["N", 0.7139, 0.5032, 0.741], ["N", 0.9868, 0.5199, 0.6449], ["N", 0.009, 0.9568, 0.7932], ["N", 0.9156, 0.6832, 0.6948], ["Al", 0.6874, 0.5333, 0.8891], ["O", 0.0827, 0.9781, 0.7056], ["N", 0.1634, 0.339, 0.6458], ["Al", 0.3986, 0.9026, 0.7819], ["N", 0.3654, 0.0395, 0.9091], ["O", 0.8717, 0.6338, 0.7929], ["Al", 0.9257, 0.3324, 0.8151], ["N", 0.6525, 0.8405, 0.6461], ["O", 0.3552, 0.1859, 0.6436], ["O", 0.5136, 0.8929, 0.9088], ["N", 0.8308, 0.6691, 0.9595], ["Si", 0.2585, 0.4596, 0.8281], ["O", 0.5477, 0.3592, 0.908], ["O", 0.2054, 0.7346, 0.6931], ["O", 0.4568, 0.438, 0.8563], ["O", 0.8021, 0.6448, 0.6414], ["Al", 0.4003, 0.381, 0.6769], ["N", 0.7231, 0.5532, 0.8489], ["Al", 0.9494, 0.1979, 0.9276], ["Al", 0.8541, 0.3674, 0.8835], ["N", 0.3882, 0.9115, 0.7416], ["N", 0.609, 0.9468, 0.8486], ["Al", 0.5873, 0.5457, 0.8221], ["N", 0.3487, 0.1794, 0.9613], ["N", 0.829, 0.1601, 0.6475], ["O", 0.6801, 0.3149, 0.6421], ["N", 0.0002, 0.5327, 0.9602], ["N", 0.1781, 0.3326, 0.9617], ["Si", 0.169, 0.6718, 0.9471], ["Al", 0.0459, 0.6835, 0.6686], ["Al", 0.6681, 0.3648, 0.8354], ["Al", 0.1259, 0.173, 0.7221], ["N", 0.5566, 0.2028, 0.7385], ["N", 0.1242, 0.336, 0.7417], ["N", 0.4188, 0.7629, 0.799], ["Al", 0.8426, 0.7975, 0.7815], ["O", 0.2258, 0.8832, 0.7992], ["N", 0.5378, 0.0884, 0.7956], ["Al", 0.0021, 0.8425, 0.9481], ["Al", 0.4518, 0.5596, 0.8843], ["Al", 0.8506, 0.3508, 0.663], ["N", 0.3133, 0.4954, 0.9118], ["N", 0.1839, 0.2847, 0.8405], ["O", 0.2542, 0.221, 0.6927]]}, "structure_after_r2scan": {"lattice_angstrom": [[9.228, 5.328, 0.0], [-9.228, 5.328, 0.0], [0.0, 0.0, 45.136]], "sites_fractional": [["Si", 0.0028, 0.5049, 0.6077], ["Si", 0.1628, 0.8373, 0.6084], ["Si", 0.0038, 0.0039, 0.6086], ["Si", 0.1692, 0.3364, 0.6062], ["Si", 0.3322, 0.671, 0.6079], ["Si", 0.3362, 0.172, 0.6061], ["Si", 0.4981, 0.5024, 0.6065], ["Si", 0.6633, 0.8322, 0.6083], ["Si", 0.5011, 0.0012, 0.6072], ["Si", 0.6723, 0.3325, 0.6062], ["Si", 0.8275, 0.6619, 0.6068], ["Si", 0.8323, 0.1642, 0.6076], ["C", 0.1666, 0.6714, 0.5936], ["C", 0.3335, 0.0027, 0.5941], ["C", 0.1684, 0.1683, 0.593], ["C", 0.3336, 0.5038, 0.5927], ["C", 0.499, 0.8346, 0.5931], ["C", 0.5044, 0.3371, 0.5937], ["C", 0.6644, 0.6674, 0.5934], ["C", 0.8346, 0.9992, 0.5945], ["C", 0.6674, 0.1652, 0.5925], ["C", 0.835, 0.5, 0.5927], ["C", 0.9959, 0.8339, 0.5943], ["C", 0.9989, 0.334, 0.5939], ["Si", 0.1667, 0.6676, 0.5518], ["Si", 0.3333, 0.9999, 0.5517], ["Si", 0.1666, 0.1665, 0.5513], ["Si", 0.3335, 0.5012, 0.5513], ["Si", 0.4994, 0.8333, 0.5516], ["Si", 0.501, 0.3342, 0.5514], ["Si", 0.666, 0.6671, 0.5515], ["Si", 0.8336, 0.9995, 0.552], ["Si", 0.667, 0.166, 0.5511], ["Si", 0.8339, 0.4997, 0.5512], ["Si", 0.999, 0.8335, 0.5519], ["Si", 0.9992, 0.3332, 0.5517], ["C", 0.1667, 0.5, 0.5375], ["C", 0.3333, 0.8333, 0.5375], ["C", 0.1667, 1.0, 0.5375], ["C", 0.3333, 0.3333, 0.5375], ["C", 0.5, 0.6667, 0.5375], ["C", 0.5, 0.1667, 0.5375], ["C", 0.6667, 0.5, 0.5375], ["C", 0.8333, 0.8333, 0.5375], ["C", 0.6667, 1.0, 0.5375], ["C", 0.8333, 0.3333, 0.5375], ["C", 0.0, 0.6667, 0.5375], ["C", 0.0, 0.1667, 0.5375], ["Si", 0.1667, 0.5, 0.4956], ["Si", 0.3333, 0.8333, 0.4956], ["Si", 0.1667, 1.0, 0.4956], ["Si", 0.3333, 0.3333, 0.4956], ["Si", 0.5, 0.6667, 0.4956], ["Si", 0.5, 0.1667, 0.4956], ["Si", 0.6667, 0.5, 0.4956], ["Si", 0.8333, 0.8333, 0.4956], ["Si", 0.6667, 1.0, 0.4956], ["Si", 0.8333, 0.3333, 0.4956], ["Si", 0.0, 0.6667, 0.4956], ["Si", 0.0, 0.1667, 0.4956], ["C", 0.1667, 0.6667, 0.4816], ["C", 0.3333, 0.0, 0.4816], ["C", 0.1667, 0.1667, 0.4816], ["C", 0.3333, 0.5, 0.4816], ["C", 0.5, 0.8333, 0.4816], ["C", 0.5, 0.3333, 0.4816], ["C", 0.6667, 0.6667, 0.4816], ["C", 0.8333, 0.0, 0.4816], ["C", 0.6667, 0.1667, 0.4816], ["C", 0.8333, 0.5, 0.4816], ["C", 0.0, 0.8333, 0.4816], ["C", 0.0, 0.3333, 0.4816], ["Si", 0.1667, 0.6667, 0.4398], ["Si", 0.3333, 0.0, 0.4398], ["Si", 0.1667, 0.1667, 0.4398], ["Si", 0.3333, 0.5, 0.4398], ["Si", 0.5, 0.8333, 0.4398], ["Si", 0.5, 0.3333, 0.4398], ["Si", 0.6667, 0.6667, 0.4398], ["Si", 0.8333, 0.0, 0.4398], ["Si", 0.6667, 0.1667, 0.4398], ["Si", 0.8333, 0.5, 0.4398], ["Si", 0.0, 0.8333, 0.4398], ["Si", 0.0, 0.3333, 0.4398], ["C", 1.0, 0.5, 0.426], ["C", 0.1667, 0.8333, 0.426], ["C", 0.0, 0.0, 0.426], ["C", 0.1667, 0.3333, 0.426], ["C", 0.3333, 0.6667, 0.426], ["C", 0.3333, 0.1667, 0.426], ["C", 0.5, 0.5, 0.426], ["C", 0.6667, 0.8333, 0.426], ["C", 0.5, 1.0, 0.426], ["C", 0.6667, 0.3333, 0.426], ["C", 0.8333, 0.6667, 0.426], ["C", 0.8333, 0.1667, 0.426], ["Si", 1.0, 0.5, 0.384], ["Si", 0.1667, 0.8333, 0.384], ["Si", 0.0, 0.0, 0.384], ["Si", 0.1667, 0.3333, 0.384], ["Si", 0.3333, 0.6667, 0.384], ["Si", 0.3333, 0.1667, 0.384], ["Si", 0.5, 0.5, 0.384], ["Si", 0.6667, 0.8333, 0.384], ["Si", 0.5, 1.0, 0.384], ["Si", 0.6667, 0.3333, 0.384], ["Si", 0.8333, 0.6667, 0.384], ["Si", 0.8333, 0.1667, 0.384], ["C", 0.1667, 0.6667, 0.37], ["C", 0.3333, 0.0, 0.37], ["C", 0.1667, 0.1667, 0.37], ["C", 0.3333, 0.5, 0.37], ["C", 0.5, 0.8333, 0.37], ["C", 0.5, 0.3333, 0.37], ["C", 0.6667, 0.6667, 0.37], ["C", 0.8333, 0.0, 0.37], ["C", 0.6667, 0.1667, 0.37], ["C", 0.8333, 0.5, 0.37], ["C", 0.0, 0.8333, 0.37], ["C", 0.0, 0.3333, 0.37], ["H", 0.1667, 0.6667, 0.3463], ["H", 0.3333, 0.0, 0.3463], ["H", 0.1667, 0.1667, 0.3463], ["H", 0.3333, 0.5, 0.3463], ["H", 0.5, 0.8333, 0.3463], ["H", 0.5, 0.3333, 0.3463], ["H", 0.6667, 0.6667, 0.3463], ["H", 0.8333, 0.0, 0.3463], ["H", 0.6667, 0.1667, 0.3463], ["H", 0.8333, 0.5, 0.3463], ["H", 0.0, 0.8333, 0.3463], ["H", 0.0, 0.3333, 0.3463], ["Si", 0.999, 0.5003, 0.9994], ["Si", 0.1669, 0.8302, 0.0008], ["Si", 0.0012, 0.9983, 1.0], ["Si", 0.1654, 0.3289, 0.0], ["Si", 0.3294, 0.6621, 0.0005], ["Si", 0.3338, 0.1675, 0.0002], ["Si", 0.4973, 0.4991, 0.0003], ["Si", 0.6644, 0.829, 0.9995], ["Si", 0.5039, 0.9978, 0.0006], ["Si", 0.6705, 0.3354, 0.9991], ["Si", 0.8294, 0.6624, 0.9998], ["Si", 0.8364, 0.1657, 0.9978], ["C", 0.1655, 0.665, 0.0145], ["C", 0.3348, 0.9993, 0.0131], ["C", 0.1671, 0.165, 0.0147], ["C", 0.3321, 0.4979, 0.0144], ["C", 0.498, 0.8305, 0.0141], ["C", 0.5014, 0.333, 0.0135], ["C", 0.6656, 0.6635, 0.014], ["C", 0.8331, 0.9988, 0.0132], ["C", 0.6693, 0.1667, 0.0126], ["C", 0.8339, 0.4993, 0.0141], ["C", 0.9984, 0.8287, 0.0137], ["C", 0.9998, 0.3333, 0.0127], ["Si", 0.1661, 0.6661, 0.056], ["Si", 0.3335, 0.9998, 0.0557], ["Si", 0.1668, 0.1666, 0.0559], ["Si", 0.3332, 0.4996, 0.056], ["Si", 0.4995, 0.8327, 0.0558], ["Si", 0.5003, 0.3334, 0.0556], ["Si", 0.6666, 0.666, 0.0557], ["Si", 0.8333, 0.0001, 0.0552], ["Si", 0.6676, 0.1668, 0.0552], ["Si", 0.8335, 0.4999, 0.0558], ["Si", 0.9992, 0.8319, 0.0557], ["Si", 0.9997, 0.3331, 0.0552], ["C", 0.1667, 0.5, 0.0696], ["C", 0.3333, 0.8333, 0.0696], ["C", 0.1667, 1.0, 0.0696], ["C", 0.3333, 0.3333, 0.0696], ["C", 0.5, 0.6667, 0.0696], ["C", 0.5, 0.1667, 0.0696], ["C", 0.6667, 0.5, 0.0696], ["C", 0.8333, 0.8333, 0.0696], ["C", 0.6667, 1.0, 0.0696], ["C", 0.8333, 0.3333, 0.0696], ["C", 0.0, 0.6667, 0.0696], ["C", 0.0, 0.1667, 0.0696], ["Si", 0.1667, 0.5, 0.1116], ["Si", 0.3333, 0.8333, 0.1116], ["Si", 0.1667, 1.0, 0.1116], ["Si", 0.3333, 0.3333, 0.1116], ["Si", 0.5, 0.6667, 0.1116], ["Si", 0.5, 0.1667, 0.1116], ["Si", 0.6667, 0.5, 0.1116], ["Si", 0.8333, 0.8333, 0.1116], ["Si", 0.6667, 1.0, 0.1116], ["Si", 0.8333, 0.3333, 0.1116], ["Si", 0.0, 0.6667, 0.1116], ["Si", 0.0, 0.1667, 0.1116], ["C", 0.1667, 0.6667, 0.1255], ["C", 0.3333, 0.0, 0.1255], ["C", 0.1667, 0.1667, 0.1255], ["C", 0.3333, 0.5, 0.1255], ["C", 0.5, 0.8333, 0.1255], ["C", 0.5, 0.3333, 0.1255], ["C", 0.6667, 0.6667, 0.1255], ["C", 0.8333, 0.0, 0.1255], ["C", 0.6667, 0.1667, 0.1255], ["C", 0.8333, 0.5, 0.1255], ["C", 0.0, 0.8333, 0.1255], ["C", 0.0, 0.3333, 0.1255], ["Si", 0.1667, 0.6667, 0.1674], ["Si", 0.3333, 0.0, 0.1674], ["Si", 0.1667, 0.1667, 0.1674], ["Si", 0.3333, 0.5, 0.1674], ["Si", 0.5, 0.8333, 0.1674], ["Si", 0.5, 0.3333, 0.1674], ["Si", 0.6667, 0.6667, 0.1674], ["Si", 0.8333, 0.0, 0.1674], ["Si", 0.6667, 0.1667, 0.1674], ["Si", 0.8333, 0.5, 0.1674], ["Si", 0.0, 0.8333, 0.1674], ["Si", 0.0, 0.3333, 0.1674], ["C", 1.0, 0.5, 0.1812], ["C", 0.1667, 0.8333, 0.1812], ["C", 0.0, 0.0, 0.1812], ["C", 0.1667, 0.3333, 0.1812], ["C", 0.3333, 0.6667, 0.1812], ["C", 0.3333, 0.1667, 0.1812], ["C", 0.5, 0.5, 0.1812], ["C", 0.6667, 0.8333, 0.1812], ["C", 0.5, 1.0, 0.1812], ["C", 0.6667, 0.3333, 0.1812], ["C", 0.8333, 0.6667, 0.1812], ["C", 0.8333, 0.1667, 0.1812], ["Si", 1.0, 0.5, 0.2231], ["Si", 0.1667, 0.8333, 0.2231], ["Si", 0.0, 0.0, 0.2231], ["Si", 0.1667, 0.3333, 0.2231], ["Si", 0.3333, 0.6667, 0.2231], ["Si", 0.3333, 0.1667, 0.2231], ["Si", 0.5, 0.5, 0.2231], ["Si", 0.6667, 0.8333, 0.2231], ["Si", 0.5, 1.0, 0.2231], ["Si", 0.6667, 0.3333, 0.2231], ["Si", 0.8333, 0.6667, 0.2231], ["Si", 0.8333, 0.1667, 0.2231], ["C", 0.1667, 0.6667, 0.2371], ["C", 0.3333, 0.0, 0.2371], ["C", 0.1667, 0.1667, 0.2371], ["C", 0.3333, 0.5, 0.2371], ["C", 0.5, 0.8333, 0.2371], ["C", 0.5, 0.3333, 0.2371], ["C", 0.6667, 0.6667, 0.2371], ["C", 0.8333, 0.0, 0.2371], ["C", 0.6667, 0.1667, 0.2371], ["C", 0.8333, 0.5, 0.2371], ["C", 0.0, 0.8333, 0.2371], ["C", 0.0, 0.3333, 0.2371], ["H", 0.1667, 0.6667, 0.2608], ["H", 0.3333, 0.0, 0.2608], ["H", 0.1667, 0.1667, 0.2608], ["H", 0.3333, 0.5, 0.2608], ["H", 0.5, 0.8333, 0.2608], ["H", 0.5, 0.3333, 0.2608], ["H", 0.6667, 0.6667, 0.2608], ["H", 0.8333, 0.0, 0.2608], ["H", 0.6667, 0.1667, 0.2608], ["H", 0.8333, 0.5, 0.2608], ["H", 0.0, 0.8333, 0.2608], ["H", 0.0, 0.3333, 0.2608], ["N", 0.6234, 0.6382, 0.9022], ["Al", 0.1904, 0.7336, 0.731], ["Si", 0.4811, 0.6444, 0.7845], ["Si", 0.6581, 0.9879, 0.659], ["N", 0.2692, 0.0901, 0.7616], ["N", 0.511, 0.0077, 0.6466], ["Al", 0.628, 0.6098, 0.7316], ["Al", 0.341, 0.0435, 0.7282], ["N", 0.85, 0.3878, 0.8425], ["N", 0.4836, 0.4958, 0.9607], ["N", 0.2062, 0.0327, 0.8407], ["N", 0.4615, 0.5886, 0.7489], ["N", 0.0664, 0.7912, 0.7478], ["O", 0.4892, 0.5054, 0.6437], ["N", 0.0394, 0.7242, 0.8518], ["Si", 0.8335, 0.5023, 0.9457], ["Al", 0.5003, 0.1858, 0.665], ["N", 0.3029, 0.5666, 0.8559], ["N", 0.68, 0.361, 0.961], ["Al", 0.3473, 0.0038, 0.9476], ["N", 0.1571, 0.8481, 0.6465], ["Al", 0.0569, 0.051, 0.8266], ["Al", 0.7156, 0.1276, 0.78], ["N", 0.7814, 0.3004, 0.703], ["Al", 0.5075, 0.3384, 0.9466], ["N", 0.3216, 0.5105, 0.6891], ["O", 0.3882, 0.4813, 0.8056], ["N", 0.7877, 0.0029, 0.9133], ["O", 0.8377, 0.1649, 0.9613], ["N", 0.8443, 0.5091, 0.9061], ["O", 0.0331, 0.3585, 0.6835], ["N", 0.6494, 0.6981, 0.8009], ["N", 0.3359, 0.8664, 0.8522], ["O", 0.6842, 0.1782, 0.8923], ["N", 0.8369, 0.1202, 0.8073], ["Al", 0.7692, 0.9678, 0.8314], ["O", 0.62, 0.6493, 0.6928], ["Al", 0.7713, 0.9431, 0.722], ["Al", 0.1782, 0.0201, 0.6706], ["Si", 0.7547, 0.4499, 0.7747], ["N", 0.3254, 0.6698, 0.6468], ["Al", 0.0546, 0.2041, 0.8739], ["Si", 0.1823, 0.4929, 0.6632], ["Al", 0.4112, 0.7531, 0.8387], ["N", 0.2961, 0.631, 0.9624], ["Al", 0.6594, 0.9933, 0.8862], ["N", 0.8023, 0.7961, 0.7394], ["O", 0.1091, 0.4263, 0.8062], ["Al", 0.556, 0.0136, 0.7263], ["Al", 0.8889, 0.5856, 0.8326], ["N", 0.3515, 0.0297, 0.6881], ["Si", 0.1887, 0.8686, 0.8375], ["N", 0.9216, 0.0955, 0.7042], ["N", 0.6471, 0.8118, 0.9628], ["O", 0.6979, 0.0184, 0.7485], ["Al", 0.0112, 0.1768, 0.6656], ["N", 0.8519, 0.3498, 0.776], ["Si", 0.649, 0.3351, 0.717], ["Al", 0.6476, 0.6669, 0.9422], ["Al", 0.9208, 0.9523, 0.8969], ["Al", 0.1782, 0.5112, 0.8916], ["N", 0.1742, 0.825, 0.9606], ["N", 0.0801, 0.134, 0.9092], ["N", 0.5965, 0.3643, 0.7976], ["Al", 0.5118, 0.1746, 0.893], ["O", 0.0305, 0.0315, 0.6457], ["Si", 0.9501, 0.7899, 0.721], ["Al", 0.3385, 0.8569, 0.8942], ["Al", 0.0087, 0.6895, 0.8915], ["O", 0.6246, 0.9513, 0.6958], ["Al", 0.2834, 0.497, 0.7294], ["Al", 0.6292, 0.9394, 0.9406], ["Al", 0.4695, 0.1882, 0.7762], ["O", 0.1734, 0.5739, 0.7461], ["N", 0.9187, 0.0075, 0.8573], ["N", 0.0219, 0.9976, 0.963], ["Al", 0.0598, 0.4169, 0.7668], ["N", 0.1706, 0.6778, 0.9083], ["Al", 0.1683, 0.1583, 0.9449], ["Si", 0.3151, 0.4852, 0.9483], ["Al", 0.3347, 0.2181, 0.8495], ["Al", 0.5022, 0.0309, 0.8361], ["Al", 0.9332, 0.2691, 0.7157], ["Al", 0.319, 0.8561, 0.6662], ["Al", 0.4907, 0.6577, 0.6664], ["O", 0.9768, 0.8229, 0.9089], ["N", 0.5017, 0.1908, 0.8527], ["O", 0.503, 0.9925, 0.963], ["N", 0.0013, 0.3313, 0.8932], ["Al", 0.7138, 0.567, 0.6757], ["N", 0.5598, 0.3636, 0.6873], ["Si", 0.1313, 0.9247, 0.7751], ["N", 0.6976, 0.4789, 0.7416], ["N", 0.0092, 0.5084, 0.6466], ["N", 0.9947, 0.9294, 0.7938], ["N", 0.8947, 0.6609, 0.6951], ["Al", 0.6787, 0.5144, 0.8888], ["O", 0.0646, 0.9553, 0.7063], ["N", 0.176, 0.3417, 0.6438], ["Al", 0.3839, 0.8757, 0.7814], ["N", 0.3564, 0.0217, 0.9087], ["O", 0.8587, 0.6072, 0.7931], ["Al", 0.914, 0.3098, 0.815], ["N", 0.6448, 0.8321, 0.6462], ["O", 0.3488, 0.188, 0.6433], ["O", 0.5043, 0.8744, 0.9085], ["N", 0.8264, 0.6596, 0.9593], ["Si", 0.2455, 0.4345, 0.8278], ["O", 0.5397, 0.341, 0.9079], ["O", 0.1846, 0.7134, 0.692], ["O", 0.4438, 0.4139, 0.8563], ["O", 0.8123, 0.6347, 0.6421], ["Al", 0.3474, 0.3579, 0.6692], ["N", 0.711, 0.5289, 0.8487], ["Al", 0.9404, 0.1818, 0.9274], ["Al", 0.846, 0.3499, 0.8837], ["N", 0.3716, 0.8858, 0.7407], ["N", 0.5987, 0.9246, 0.8486], ["Al", 0.5732, 0.5176, 0.8216], ["N", 0.3439, 0.1693, 0.9609], ["N", 0.8237, 0.1499, 0.6475], ["O", 0.6822, 0.3142, 0.6427], ["N", 0.9955, 0.5244, 0.9604], ["N", 0.1759, 0.324, 0.9619], ["Si", 0.1637, 0.6609, 0.9472], ["Al", 0.0252, 0.6746, 0.6673], ["Al", 0.6568, 0.3405, 0.8355], ["Al", 0.0994, 0.1424, 0.7221], ["N", 0.5423, 0.1785, 0.7378], ["N", 0.1058, 0.3101, 0.7411], ["N", 0.4046, 0.7358, 0.7985], ["Al", 0.827, 0.77, 0.7817], ["O", 0.2123, 0.8568, 0.7991], ["N", 0.5236, 0.0615, 0.7953], ["Al", 0.9985, 0.8325, 0.9482], ["Al", 0.4421, 0.5385, 0.8839], ["Al", 0.8485, 0.3346, 0.664], ["N", 0.3072, 0.4827, 0.9119], ["N", 0.1717, 0.2599, 0.8401], ["O", 0.2098, 0.2004, 0.689]]}, "definitions": "The barrier for holes is the channel's valence edge less the insulator's, and that for electrons is the insulator's conduction edge less the channel's. By our own rule, the glass's valence edge passes over one filled level for every 20 anions, which in oxides usually puts it 0.2 to 0.7 eV under the highest, and with nitrogen can put it further. Its conduction edge passes over up to as many empty levels that are spread over fewer than ten atoms.", "run_times": ["r²SCAN and HSE06 on the channel's crystal (8 atoms): 8 s on 16 vCPUs (Intel Xeon).", "melt, quench and vibrations of the glass with PET-MAD, 6 runs (131 atoms): 1,709 to 1,812 s each on 4 vCPUs (Intel Xeon).", "r²SCAN relaxation of the glass in the DFT code, 6 runs (131 atoms): 104 to 210 s each on 16 vCPUs (AMD EPYC, Intel Xeon).", "levels of the glass in the DFT code, once with HSE06 and twice with dielectric-dependent PBE0, 6 runs (131 atoms): 132 to 283 s each on 16 vCPUs (AMD EPYC).", "melt and quench of the insulator on the channel with PET-MAD, 10 runs (308 atoms): 1,050 to 4,921 s each on 16 vCPUs (AMD EPYC, Intel Xeon).", "r²SCAN relaxation of the stack in the DFT code, 10 runs (404 atoms): 134 to 427 s each on 16 vCPUs (AMD EPYC, Intel Xeon)."]}